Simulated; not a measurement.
{"title": "Electromigration: the electrons' wind on dissolved Ti as it jumps into a vacancy of Ir", "method": "Plane-wave PAW DFT, at 570 eV with a Fermi–Dirac smearing of 0.1 eV and no spin–orbit coupling, in a cell of 64 sites at the cold lattice. r²SCAN relaxed this named jump's ends, from shaken starts, and its path, by a nudged elastic band of five images, and searched its start and top for lower electronic states. Other routes through the crystal weren't searched here. On a spline through that band, and with no further relaxation, 9 images (half of them by symmetry) gave self-consistent Hamiltonians on 5×5×5 k-points, which the program projected on s, p and d orbitals on 2×2×2. The highest energy is that of a parabola through the top three. The wind is from our own script, and not from that program. It sets each Hamiltonian into the infinite crystal, solves for the scattered waves at the Fermi level (broadened by 0.06 eV) to all orders, fills them as a current would with one relaxation time for all, and sums their work on the atom and its yielding neighbours. Between images it interpolates the Hamiltonians by a cubic, and takes more points of that wherever the force peaks. PBEsol, RPBE and LAK take the same path, scaled to each one's own volume of the crystal, and start from the same spin state. This is a jump in the bulk, whereas atoms in a thin line mostly move along its boundaries and faces. LAK's energies aren't given.", "our tests": "From cells of 64 sites to ones of 108 or 125, r²SCAN's K changed by 1 to 11% for the own atoms of Al, Cu and Mo, by 9 µΩ·cm (over half of a value near zero) for Rh's, and by 40% for Ni in NiAl. From about 100 sites to twice as many, it changed by 7% for that jump and by 4% for one of Al in CuAl2. Twice as many images changed it by 2% or less for Mn in Cu and Nb in Al3Nb, by 3 and 12 µΩ·cm (17% and nearly all, of values near zero) for Ir in IrAl and Rh in RhSi, and by 6 to 48% for Co in Cu, Rh, Ir, W and Co2Si, whose electronic state seems to switch on the way. A band of 11 images changed it by at most 5% in five crooked jumps, and twice the broadening raised Mo's by 11%. On unrelaxed jumps in PBEsol, a rough second route through the program's own linear response gave the force at the top within about 15% in Cu and Al and 35% in Mo. The single relaxation time is untested, and matters most where electrons and holes nearly cancel.", "lab check": "This method missed its lab check. Against 14 firmly measured effective charges times resistivities, nearly all in noble or simple metals, the main method had the wrong sign in 1 (sodium, whose cold cell distorted), and erred by a factor of 1.7 on average, with a wrong sign counted as tenfold. Against 14 less certain ones it had the wrong sign in 4, and the factor was 3.3. In transition metals its sign was wrong in 3 of 4. Most measurements include the direct force, and laboratories differ severalfold. We found none for Ru, Mo, Rh, Ir, W or a compound.", "host": {"formula": "Ir", "structure": "fcc", "space group": "Fm-3m (225)", "a, b and c in r²SCAN, Å": [3.846, 3.846, 3.846]}, "jump": {"sites": "from the Ir site to another", "length, Å": 2.72, "in units of a, b and c": [0.0, 0.5, 0.5]}, "result": {"about": "K is the current's work over the whole jump, divided by the jump's length, the charge e and the current density. It's negative where the atom is pushed along the electrons' flow, towards the anode, and K over the metal's resistivity is the wind's part of this jump's effective charge Z*. The field's direct force isn't in it. An element's measured Z* combines all the jumps that carry it through the crystal, and a solute's also has the flow of vacancies around it.", "the wind's coefficient K, in µΩ·cm, for a current along the jump": {"r²SCAN": 92, "PBEsol": 95, "RPBE": 96, "LAK": 92}, "K with the Fermi level 0.05 eV lower and higher, in r²SCAN": [92, 92], "direction": "As calculated, with the current along the jump, the wind pushes it against the electrons' flow in each method, and their range is 4% of their mean. K's real sign may be the opposite, since this method often had the wrong sign against the few, uncertain measurements in transition metals.", "the size of its mean force at 10 MA/cm², in r²SCAN, eV/µm": 0.092, "the highest energy over the start, with no current, eV": {"r²SCAN": 1.57, "PBEsol": 1.63, "RPBE": 1.47}, "rates": {"about": "The common logarithm of (kT/h) exp(−E/kT), per second, for this jump once the vacancy is there, with the highest energy as E. The prefactor is assumed, so it may be a power of ten or two off. In our tests, larger cells changed such barriers by up to 7%, or by up to about 2.5 powers of ten at 105 °C.", "105 °C": {"r²SCAN": -8.0, "PBEsol": -8.8, "RPBE": -6.7}, "400 °C": {"r²SCAN": 1.4, "PBEsol": 0.9, "RPBE": 2.1}}}, "along the path, in r²SCAN": {"the atom's progress along the jump at each image, Å": [0.07, 0.38, 0.7, 1.03, 1.36, 1.69, 2.02, 2.34, 2.65], "energy at each image, eV": [0.0, 0.23, 0.75, 1.31, 1.57, 1.31, 0.75, 0.23, 0.0], "K in each stretch between images, µΩ·cm": [192, 100, 38, 68, 68, 38, 101, 192], "its nearest atoms in r²SCAN, Å": {"at the start": ["6 Ir at 2.69", "4 Ir at 2.74", "1 Ir at 2.75"], "at the top": ["4 Ir at 2.47"]}, "the whole defect's resistivity, µΩ·cm per at.%": {"by our script, with Ziman's formula, along the jump": {"at the start": 5.71, "at the middle image": 6.35}}}, "series": ["The electrons' wind on dissolved Ti in conductors for wiring", "The electrons' wind on atoms that jump 2.72 Å into a vacancy of Ir"], "structures, in r²SCAN": {"crystal": {"primitive vectors, Å": [[0.0, 1.9228, 1.9228], [1.9228, 0.0, 1.9228], [1.9228, 1.9228, 0.0]], "atoms, Å": ["Ir 0 0 0"], "supercell, in primitive vectors": [[4, 0, 0], [0, 4, 0], [0, 0, 4]]}, "the jump's two sites, Å": [[0.0, 0.0, 0.0], [0.0, 1.9228, 1.9228]], "the atom and its nearest at the start, from its first site": ["Ti 0 0.052 0.053", "Ir 1.936 1.917 0.012", "Ir -1.936 0.011 1.917", "Ir -1.936 1.917 0.012", "Ir 1.936 0.011 1.917", "Ir -0.001 -1.886 1.916", "Ir 0 1.916 -1.886", "Ir -1.911 -1.907 0.001", "Ir -1.911 0.002 -1.907", "Ir 1.911 0.002 -1.907", "Ir 1.911 -1.907 0.002", "Ir 0 -1.895 -1.895", "Ir 0 0.014 3.815", "Ir 0.001 3.816 0.013", "Ir -3.838 0 0", "Ir 3.839 0 0", "Ir 0 -3.83 -0.002", "Ir 0 -0.003 -3.83"], "the atom and its nearest at the top, from its first site": ["Ti 0 0.961 0.961", "Ir 2.045 1.94 -0.016", "Ir -2.045 -0.017 1.939", "Ir -2.045 1.94 -0.017", "Ir 2.045 -0.017 1.94", "Ir 0 1.893 -1.863", "Ir 0 0.03 3.786", "Ir 0.001 3.786 0.03", "Ir -0.001 -1.863 1.893", "Ir -1.908 -1.892 -0.002", "Ir -1.908 -0.002 -1.892", "Ir -1.908 3.815 1.925", "Ir 1.908 -0.003 -1.892", "Ir 1.908 -1.892 -0.002", "Ir 1.908 3.815 1.925", "Ir 1.908 1.925 3.815", "Ir -1.908 1.925 3.815", "Ir 0 -1.901 -1.901", "Ir 0 3.824 3.824"]}, "run_times": ["r²SCAN relaxation of the perfect crystal (1 atoms): 4 s on 8 vCPUs (AMD EPYC).", "r²SCAN relaxations and nudged elastic band in the DFT code (63 atoms): 3,874 s on 16 vCPUs (AMD EPYC).", "r²SCAN single points along a jump, with their models in local orbitals, in the DFT code (63 atoms): 8,580 s on 16 vCPUs (Intel Xeon).", "PBEsol stresses of the perfect crystal, for its volume, in the DFT code (1 atoms): 7 s on 8 vCPUs (AMD EPYC).", "PBEsol single points along a jump, with their models in local orbitals, in the DFT code (63 atoms): 1,546 s on 16 vCPUs (Intel Xeon Platinum 8488C).", "RPBE stresses of the perfect crystal, for its volume, in the DFT code (1 atoms): 7 s on 8 vCPUs (AMD EPYC).", "RPBE single points along a jump, with their models in local orbitals, in the DFT code (63 atoms): 1,624 s on 16 vCPUs (Intel Xeon).", "LAK stresses of the perfect crystal, for its volume, in the DFT code (1 atoms): 8 s on 8 vCPUs (AMD EPYC).", "LAK single points along a jump, with their models in local orbitals, in the DFT code (63 atoms): 2,563 s on 16 vCPUs (Intel Xeon).", "r²SCAN residual resistivity in the DFT code (63 atoms): 192 s on 16 vCPUs (AMD EPYC)."]}